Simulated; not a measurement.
{"formula": "MnO2", "space_group": "R-3m", "property": "effective masses", "method": {"name": "r²SCAN+U+rVV10 without spin–orbit coupling or phonons, as the bare bands' conductivity masses, averaged over each edge's carriers at 300 K", "program": "The DFT code and BoltzTraP2 26.3.1"}, "notes": ["A carrier's mass is the harmonic mean over directions.", "The distance to the next band is the least at one k-point, among the states within 0.1 eV of the edge.", "A density-of-states mass is that of one band with both spins which would hold as many carriers.", "The moments are held in their order, which a real crystal may have lost at 300 K. Another order, even of nearly the same energy, can halve or double a heavy mass.", "These masses can depend strongly on the U, and with the same U two codes differed by a quarter in one of our tests. Real carriers in such a crystal may hop as small polarons, which are left out.", "Coordinates of k are in the reciprocal axes of the conventional cell.", "The remaining notes are on the crystal's structure and ground state.", "In our tests on oxides, the gap in r²SCAN with a U missed measured ones by 0.5 eV on average, and was about as often too wide as too narrow.", "r²SCAN+U+rVV10 can choose the wrong magnetic order, or give one to a crystal that really has none."], "caution": "Some of these results are doubtful; see the notes after them.", "values": {"electron_mass_mₑ": 0.95, "electron_masses_by_direction_mₑ": {"in the ab plane": 0.82, "along c": 1.4}, "electron_density_of_states_mass_mₑ": 2.0, "effective_density_of_conduction_states_at_300_K_per_cm3": 7.1e+19, "conduction_bottom_at": "near k = (0, 0.3, 0.02)", "distance_to_the_next_conduction_band_of_its_spin_eV": 0.37, "distance_to_the_conduction_bottom_of_the_other_spin_eV": 0.62, "hole_mass_mₑ": 4.7, "hole_masses_by_direction_mₑ": {"in the ab plane": 3.4, "along c": 22}, "hole_density_of_states_mass_mₑ": 14, "effective_density_of_valence_states_at_300_K_per_cm3": 1.3e+21, "valence_top_at": "near k = (0, 0.14, 0.25)", "distance_to_the_next_valence_band_of_its_spin_eV": 0.0, "distance_to_the_valence_top_of_the_other_spin_eV": 0.17}, "structure": {"cell": {"a": 2.864, "c": 26.455}, "sites": [["Mn", "3a", 0, 0, 0], ["Mn", "3b", 0, 0, 0.5], ["O", "6c", 0, 0, 0.1309], ["O", "6c", 0, 0, 0.2976]], "relaxed_in": "r²SCAN+U+rVV10 (U = 1.7 eV on Mn)", "starting_structure": "a calculated one from the Alexandria database"}, "ground_state": {"method": "r²SCAN+U+rVV10", "program": "dft", "energy_above_hull_meV_per_atom": 72, "magnetic_order": "ferromagnetic"}, "notes_on_the_results": {"notes": ["The remaining notes are on the crystal's structure and ground state.", "The crystal lies 72 meV per atom above another structure of this formula, a measured one (COD 1514234) in space group P4_2/mnm.", "The gap depends on the magnetic order: on the k-points of the final runs in r²SCAN+U+rVV10, an order with opposed spins at +1.6 meV per Mn has a gap about 0.3 eV wider than the given order's."], "on_the_method": {"known_error": "We have no test on magnets or on bands as narrow as its holes', whose masses depend strongly on the functional and the U, and whose real carriers often hop as small polarons."}}, "run_times": {"this_property": ["r²SCAN+U+rVV10 single point with band energies, 2 runs (6 atoms, 722 k-points, spin-polarised): 14 s (bands at 2 k-points) and 15 s (bands at 88 k-points) on 4 vCPUs (Intel Xeon).", "r²SCAN+U+rVV10 single point with band energies, 4 runs (6 atoms, 722 k-points, spin-polarised): from 10 s (bands at 255 k-points) to 16 s (bands at 320 k-points) on 16 vCPUs (Intel Xeon), summing to 53 s.", "BoltzTraP2, band interpolation and Boltzmann transport (6 atoms, 6 bands, 588 irreducible k-points): 11 s on 4 vCPUs (Intel Xeon).", "Together these used 17 vCPU-minutes."]}}